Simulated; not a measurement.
{"material": "amorphous B₀.₈Ge₀.₂O₁.₃₇N₀.₁₅ on InGaAs₂", "family": "amorphous insulators on silicon, germanium and other cubic channels", "design": {"channel": "InGaAs2", "host": "B", "guest": "Ge", "share": 0.2, "nitrogen": 0.1}, "what": "one periodic stack of amorphous B₀.₈Ge₀.₂O₁.₃₇N₀.₁₅ and InGaAs₂(001), with two interfaces", "formula": "Ga24In24As40B56Ge14N12O106", "method": "A stack is periodic, with two abrupt interfaces on InGaAs₂(001), and has no native oxide, interlayer, hydrogen or fixed charge. Both of the channel's faces end in Ga and In. The insulator has just enough extra anions to take the electrons of the faces' cut bonds. The channel is an unstrained, ordered cell of eight atoms, and not a random alloy. The insulator was melted and quenched between the faces by the learned potential PET-MAD, with every mass set to 25 u, under restraints that keep the channel whole, its back bonds free of anions, the anions apart and the film unpolarised. Then r²SCAN relaxed it for up to about eight steps at one k-point, with the channel's inner planes held, and lined up the two sides by the potentials at their atoms. The insulator's edges are medians over 6 cells of the glass alone, which PET-MAD quenched and r²SCAN relaxed. They are from PBE0 with 1/ε∞ of exact exchange, in one snapshot of PET-MAD's zero-point and 300 K vibrations. The channel's edges are HSE06's at r²SCAN's lattice, with the valence edge raised as spin–orbit coupling raises r²SCAN's. The code is our DFT code, but for the channel's lattice and spin–orbit shift and the glass's ε∞, which are VASP's.", "check_against_measurements": {"summary": "This method failed its check, against internal photoemission from one group on 12 channels and photoemission from seven groups on silicon. Between channels, a change in the insulator's conduction edge over the channel's valence edge was 0.68 eV off (root mean square), where 0.5 was allowed and predicting no change gives 0.70. A change of insulator was 0.69 eV off for electrons, against 0.64, and 0.87 for holes, against 0.92. Without silica, both were about twice as far off as predicting no change. Against internal photoemission, the conduction edges of insulators other than silica lay 0.5 eV too low on silicon, on average, and 0.5 eV too high on germanium. Barriers for holes were 0.7 eV too high on average, and Al₂O₃'s and HfO₂'s on silicon 0.9 to 2.3 eV too high. Nine of the alloy channels weren't compared, SiGe among them. The channel's gap, which the barrier for electrons subtracts, is unchecked, as are the density, the permittivity and the bonds.", "properties": {}}, "caveats": ["The potential feels no long-range field, and it sets where the ions near the interface end up, and so the interface's dipole. Melting eight pairs again in r²SCAN moved their mean barriers by up to 0.7 eV, and the standard errors leave that out.", "A stack has a gap if r²SCAN gives it over 0.3 eV at its one k-point. The others are averaged in, and the mean is unsound if they are the majority.", "By our own rule, a cell is partly crystallised if its cations' strongest Bragg peak is over half a perfect crystal's. Glassy ones have 0.15 to 0.4 of it, and some lie between.", "The hybrid's gaps of these glasses can miss those of real films by about 2 eV either way. Silica's is 9.9 eV against a measured 8.9 (Afanas'ev and Stesmans, 2000)."], "this_stack": {"electron_barrier_ev": null, "hole_barrier_ev": null, "r2scan_gap_at_one_k_point_ev": 0.017}, "mean_of_all_stacks": {"electron_barrier_ev": null, "hole_barrier_ev": null, "percent_with_a_gap": 10.0}, "partly_crystallised": false, "strongest_bragg_peak_of_the_cations": 0.155, "mean_atom_of_the_channel_faces": {"bonds_to_insulator_anions": 2.312, "bonds_to_insulator_cations": 0.125, "bonds_along_the_face": 0.0, "share_with_under_four_bonds": 0.0}, "largest_force_left_ev_angstrom": 0.483, "quench_ps": 13.8, "structure_from_learned_potential": {"lattice_angstrom": [[11.782, 0.0, 0.0], [0.0, 11.782, 0.0], [0.0, 0.0, 36.017]], "sites_fractional": [["Ga", 0.9668, 0.9853, 0.4026], ["In", 0.2942, 0.298, 0.4084], ["Ga", 0.022, 0.5145, 0.4013], ["In", 0.2303, 0.7401, 0.4146], ["Ga", 0.5078, 0.0072, 0.4027], ["In", 0.7259, 0.2687, 0.4157], ["Ga", 0.506, 0.5129, 0.3913], ["In", 0.7317, 0.7558, 0.4092], ["As", 0.124, 0.3711, 0.3667], ["As", 0.3836, 0.136, 0.3674], ["As", 0.1123, 0.8724, 0.3697], ["As", 0.3706, 0.6407, 0.3646], ["As", 0.6215, 0.3712, 0.3604], ["As", 0.8702, 0.1375, 0.3695], ["As", 0.6139, 0.8753, 0.3638], ["As", 0.8824, 0.6336, 0.3689], ["Ga", 0.9964, 0.2451, 0.3278], ["In", 0.2481, 0.0011, 0.3287], ["Ga", 1.0, 0.7504, 0.3271], ["In", 0.2502, 0.5013, 0.3252], ["Ga", 0.5004, 0.2479, 0.3247], ["In", 0.7545, 0.0046, 0.3268], ["Ga", 0.4971, 0.7514, 0.3253], ["In", 0.7578, 0.506, 0.3262], ["As", 0.1151, 0.125, 0.2862], ["As", 0.385, 0.375, 0.2862], ["As", 0.1151, 0.625, 0.2862], ["As", 0.385, 0.875, 0.2862], ["As", 0.6151, 0.125, 0.2862], ["As", 0.885, 0.375, 0.2862], ["As", 0.6151, 0.625, 0.2862], ["As", 0.885, 0.875, 0.2862], ["Ga", 0.0, 0.0, 0.2453], ["In", 0.25, 0.25, 0.2453], ["Ga", 0.0, 0.5, 0.2453], ["In", 0.25, 0.75, 0.2453], ["Ga", 0.5, 0.0, 0.2453], ["In", 0.75, 0.25, 0.2453], ["Ga", 0.5, 0.5, 0.2453], ["In", 0.75, 0.75, 0.2453], ["As", 0.1151, 0.375, 0.2044], ["As", 0.385, 0.125, 0.2044], ["As", 0.1151, 0.875, 0.2044], ["As", 0.385, 0.625, 0.2044], ["As", 0.6151, 0.375, 0.2044], ["As", 0.885, 0.125, 0.2044], ["As", 0.6151, 0.875, 0.2044], ["As", 0.885, 0.625, 0.2044], ["Ga", 0.0, 0.25, 0.1636], ["In", 0.25, 0.0, 0.1636], ["Ga", 0.0, 0.75, 0.1636], ["In", 0.25, 0.5, 0.1636], ["Ga", 0.5, 0.25, 0.1636], ["In", 0.75, 0.0, 0.1636], ["Ga", 0.5, 0.75, 0.1636], ["In", 0.75, 0.5, 0.1636], ["As", 0.1151, 0.125, 0.1227], ["As", 0.385, 0.375, 0.1227], ["As", 0.1151, 0.625, 0.1227], ["As", 0.385, 0.875, 0.1227], ["As", 0.6151, 0.125, 0.1227], ["As", 0.885, 0.375, 0.1227], ["As", 0.6151, 0.625, 0.1227], ["As", 0.885, 0.875, 0.1227], ["Ga", 0.9981, 0.0049, 0.083], ["In", 0.247, 0.2539, 0.0802], ["Ga", 0.0082, 0.4926, 0.0806], ["In", 0.2479, 0.7544, 0.0817], ["Ga", 0.4984, 0.9978, 0.0815], ["In", 0.7508, 0.2494, 0.0814], ["Ga", 0.5031, 0.4937, 0.0821], ["In", 0.7515, 0.7452, 0.0819], ["As", 0.1331, 0.3885, 0.0365], ["As", 0.3732, 0.116, 0.0405], ["As", 0.1202, 0.894, 0.0423], ["As", 0.3721, 0.6124, 0.0465], ["As", 0.6309, 0.3864, 0.0416], ["As", 0.8878, 0.1238, 0.0419], ["As", 0.6206, 0.8749, 0.0429], ["As", 0.8759, 0.6038, 0.0437], ["Ga", 0.0013, 0.2626, 0.0029], ["In", 0.2189, 0.0317, 0.9901], ["Ga", 0.0002, 0.7444, 0.0174], ["In", 0.2783, 0.5187, 0.9842], ["Ga", 0.5208, 0.2379, 0.0135], ["In", 0.7517, 0.0006, 0.0005], ["Ga", 0.5079, 0.7238, 0.0128], ["In", 0.8207, 0.4931, 0.9804], ["Ge", 0.064, 0.6001, 0.8194], ["O", 0.9857, 0.4654, 0.449], ["O", 0.396, 0.6207, 0.5452], ["O", 0.1111, 0.1862, 0.6506], ["Ge", 0.0129, 0.6787, 0.741], ["B", 0.1832, 0.5066, 0.7159], ["B", 0.7247, 0.4442, 0.8209], ["O", 0.1204, 0.7134, 0.4946], ["O", 0.8693, 0.9198, 0.6533], ["B", 0.5207, 0.3836, 0.6666], ["O", 0.2401, 0.1276, 0.7418], ["Ge", 0.4999, 0.3988, 0.4674], ["O", 0.747, 0.4138, 0.7262], ["O", 0.9335, 0.3528, 0.5], ["B", 0.8877, 0.9351, 0.4596], ["B", 0.2551, 0.0892, 0.773], ["O", 0.5645, 0.0906, 0.9243], ["O", 0.2656, 0.0522, 0.8069], ["N", 0.8465, 0.9915, 0.8828], ["O", 0.0297, 0.2433, 0.7308], ["B", 0.572, 0.9758, 0.9186], ["O", 0.0159, 0.7949, 0.6383], ["B", 0.043, 0.1275, 0.7348], ["O", 0.9583, 0.148, 0.5894], ["B", 0.13, 0.7641, 0.5279], ["O", 0.1091, 0.6572, 0.9948], ["O", 0.6727, 0.108, 0.837], ["Ge", 0.6053, 0.0184, 0.8061], ["B", 0.5573, 0.1481, 0.9569], ["B", 0.9445, 0.8786, 0.6273], ["O", 0.7617, 0.5181, 0.4609], ["O", 0.9839, 0.9969, 0.4532], ["Ge", 0.8123, 0.1106, 0.853], ["B", 0.3176, 0.6879, 0.5442], ["O", 0.3471, 0.4953, 0.6294], ["B", 0.648, 0.5728, 0.4534], ["O", 0.9987, 0.6151, 0.6649], ["B", 0.0329, 0.1334, 0.671], ["O", 0.1107, 0.6149, 0.4311], ["O", 0.4455, 0.6682, 0.6411], ["O", 0.0206, 0.1031, 0.9167], ["B", 0.2223, 0.216, 0.6432], ["O", 0.0615, 0.0199, 0.5505], ["O", 0.7005, 0.3313, 0.9128], ["B", 0.3374, 0.3833, 0.6384], ["B", 0.9199, 0.5746, 0.6394], ["B", 0.8045, 0.6761, 0.9149], ["N", 0.1178, 0.9264, 0.8743], ["B", 0.3687, 0.0387, 0.8263], ["O", 0.1314, 0.5854, 0.7342], ["O", 0.9102, 0.8007, 0.9803], ["O", 0.0415, 0.0685, 0.7017], ["O", 0.498, 0.0912, 0.6438], ["O", 0.4717, 0.5047, 0.7995], ["B", 0.7259, 0.6653, 0.6318], ["O", 0.6001, 0.3367, 0.6894], ["N", 0.1617, 0.253, 0.9161], ["O", 0.6388, 0.956, 0.6555], ["O", 0.9595, 0.2525, 0.7922], ["B", 0.8011, 0.6235, 0.4695], ["O", 0.977, 0.3802, 0.5613], ["O", 0.8756, 0.6219, 0.7364], ["B", 0.9388, 0.2144, 0.6189], ["B", 0.7813, 0.9694, 0.916], ["N", 0.5962, 0.2855, 0.4571], ["O", 0.8171, 0.9992, 0.9496], ["O", 0.2198, 0.6249, 0.9428], ["N", 0.9544, 0.0895, 0.8325], ["O", 0.5038, 0.8217, 0.6777], ["O", 0.4366, 0.7971, 0.9748], ["O", 0.8795, 0.2992, 0.4384], ["B", 0.5327, 0.7266, 0.6573], ["O", 0.4782, 0.9086, 0.9226], ["B", 0.5586, 0.1717, 0.4545], ["O", 0.0429, 0.8209, 0.5443], ["B", 0.018, 0.9181, 0.5622], ["B", 0.9847, 0.1383, 0.7982], ["N", 0.4547, 0.5086, 0.9678], ["O", 0.8985, 0.3419, 0.9777], ["O", 0.05, 0.5137, 0.5178], ["O", 0.3045, 0.1358, 0.6455], ["O", 0.7405, 0.4301, 0.8576], ["O", 0.6369, 0.3923, 0.8027], ["O", 0.7112, 0.6751, 0.8911], ["B", 0.6018, 0.7093, 0.8925], ["O", 0.4631, 0.0608, 0.8054], ["O", 0.3648, 0.02, 0.8633], ["O", 0.9646, 0.4164, 0.7538], ["O", 0.959, 0.5185, 0.6089], ["O", 0.6216, 0.5906, 0.4146], ["O", 0.7044, 0.6935, 0.4643], ["B", 0.6187, 0.402, 0.9257], ["B", 0.4079, 0.1465, 0.628], ["O", 0.7971, 0.5134, 0.8011], ["O", 0.5301, 0.4955, 0.6576], ["O", 0.0366, 0.7182, 0.7863], ["B", 0.24, 0.3258, 0.9239], ["O", 0.5506, 0.4306, 0.7444], ["Ge", 0.9989, 0.0198, 0.8767], ["O", 0.3131, 0.1346, 0.5384], ["O", 0.8215, 0.2504, 0.8686], ["O", 0.1419, 0.1931, 0.5696], ["N", 0.7137, 0.8476, 0.5402], ["O", 0.3212, 0.7668, 0.4602], ["O", 0.6715, 0.9261, 0.9096], ["Ge", 0.7996, 0.0456, 0.6613], ["O", 0.6089, 0.1078, 0.4258], ["O", 0.2319, 0.7594, 0.5471], ["Ge", 0.3222, 0.4911, 0.8066], ["O", 0.5597, 0.5308, 0.4755], ["B", 0.4073, 0.1242, 0.56], ["O", 0.8417, 0.9185, 0.4933], ["O", 0.3023, 0.6118, 0.8364], ["B", 0.4849, 0.8045, 0.9412], ["B", 0.3896, 0.8584, 0.4612], ["O", 0.4191, 0.4237, 0.4241], ["B", 0.0535, 0.1202, 0.5692], ["O", 0.4761, 0.1224, 0.476], ["B", 0.4407, 0.5533, 0.6415], ["B", 0.0134, 0.7294, 0.6698], ["Ge", 0.265, 0.9511, 0.8931], ["N", 0.7286, 0.712, 0.5969], ["O", 0.7698, 0.0626, 0.7086], ["B", 0.5526, 0.4429, 0.7821], ["Ge", 0.0395, 0.5989, 0.4772], ["O", 0.7027, 0.1241, 0.6332], ["N", 0.2816, 0.7934, 0.8888], ["N", 0.313, 0.4027, 0.9355], ["O", 0.4302, 0.3234, 0.6528], ["Ge", 0.513, 0.0062, 0.5048], ["N", 0.0649, 0.76, 0.9364], ["O", 0.3947, 0.3683, 0.4997], ["B", 0.0939, 0.1738, 0.9336], ["O", 0.4946, 0.054, 0.5505], ["O", 0.2396, 0.3249, 0.6321], ["O", 0.6197, 0.8749, 0.8176], ["O", 0.6431, 0.6953, 0.6576], ["Ge", 0.8373, 0.4915, 0.7548], ["B", 0.9555, 0.4108, 0.5964], ["O", 0.6503, 0.4679, 0.9562], ["O", 0.4147, 0.9163, 0.4292], ["B", 0.6067, 0.0624, 0.6413], ["O", 0.9264, 0.3261, 0.6221], ["O", 0.0965, 0.1621, 0.9742], ["O", 0.8435, 0.8916, 0.4256], ["O", 0.6546, 0.9841, 0.4929], ["O", 0.8434, 0.5859, 0.9336], ["O", 0.9222, 0.1494, 0.6543], ["O", 0.8091, 0.5946, 0.6463], ["B", 0.6343, 0.3948, 0.7206], ["B", 0.9457, 0.7806, 0.9451], ["B", 0.7521, 0.3348, 0.8792], ["O", 0.0544, 0.6809, 0.8603], ["B", 0.9842, 0.3044, 0.7592], ["O", 0.2654, 0.0099, 0.9368], ["Ge", 0.3742, 0.7294, 0.8552], ["O", 0.4272, 0.8902, 0.4961], ["B", 0.989, 0.4182, 0.5256], ["B", 0.428, 0.4371, 0.9372], ["O", 0.6078, 0.9364, 0.7196], ["B", 0.5673, 0.5383, 0.9745], ["O", 0.9046, 0.6661, 0.4759], ["B", 0.9266, 0.3701, 0.4624], ["O", 0.5481, 0.7173, 0.9267], ["O", 0.6143, 0.6187, 0.9967], ["B", 0.5312, 0.8096, 0.8299], ["O", 0.2211, 0.308, 0.5245], ["Ge", 0.1225, 0.7751, 0.8895], ["B", 0.2265, 0.2119, 0.5442], ["O", 0.8647, 0.7774, 0.9169], ["O", 0.5126, 0.4069, 0.9115], ["O", 0.0279, 0.076, 0.7686], ["O", 0.4138, 0.1854, 0.5924], ["B", 0.1333, 0.6806, 0.9581], ["N", 0.532, 0.7277, 0.8598], ["O", 0.4904, 0.2396, 0.9629], ["O", 0.0274, 0.7752, 0.7044], ["O", 0.6159, 0.1163, 0.9893], ["B", 0.7196, 0.7787, 0.5682], ["B", 0.6862, 0.0165, 0.7306], ["O", 0.6817, 0.0544, 0.766], ["B", 0.2897, 0.3227, 0.4933], ["O", 0.2429, 0.4341, 0.7014], ["B", 0.5816, 0.9017, 0.6848], ["B", 0.7345, 0.913, 0.5093], ["O", 0.9476, 0.9207, 0.5926], ["O", 0.2429, 0.2914, 0.4609], ["O", 0.4204, 0.822, 0.8171]]}, "structure_after_r2scan": {"lattice_angstrom": [[11.782, 0.0, 0.0], [0.0, 11.782, 0.0], [0.0, 0.0, 36.017]], "sites_fractional": [["Ga", 0.9674, 0.9846, 0.4029], ["In", 0.2954, 0.2972, 0.4105], ["Ga", 0.0251, 0.516, 0.4042], ["In", 0.2256, 0.7376, 0.4164], ["Ga", 0.5076, 0.0062, 0.4041], ["In", 0.7209, 0.2644, 0.4152], ["Ga", 0.5065, 0.513, 0.3932], ["In", 0.7339, 0.7524, 0.409], ["As", 0.1248, 0.3716, 0.3687], ["As", 0.3845, 0.1363, 0.3685], ["As", 0.1119, 0.8711, 0.3699], ["As", 0.3708, 0.6418, 0.3666], ["As", 0.6187, 0.3714, 0.3605], ["As", 0.8707, 0.1364, 0.3696], ["As", 0.6133, 0.875, 0.3647], ["As", 0.8858, 0.6322, 0.3699], ["Ga", 0.9974, 0.2467, 0.3285], ["In", 0.2489, 0.0011, 0.3296], ["Ga", 0.0002, 0.7503, 0.3274], ["In", 0.2506, 0.5014, 0.3266], ["Ga", 0.4986, 0.2473, 0.325], ["In", 0.7536, 0.0034, 0.3272], ["Ga", 0.4969, 0.751, 0.326], ["In", 0.7585, 0.5057, 0.3273], ["As", 0.1151, 0.125, 0.2862], ["As", 0.385, 0.375, 0.2862], ["As", 0.1151, 0.625, 0.2862], ["As", 0.385, 0.875, 0.2862], ["As", 0.6151, 0.125, 0.2862], ["As", 0.885, 0.375, 0.2862], ["As", 0.6151, 0.625, 0.2862], ["As", 0.885, 0.875, 0.2862], ["Ga", 0.0, 0.0, 0.2453], ["In", 0.25, 0.25, 0.2453], ["Ga", 0.0, 0.5, 0.2453], ["In", 0.25, 0.75, 0.2453], ["Ga", 0.5, 0.0, 0.2453], ["In", 0.75, 0.25, 0.2453], ["Ga", 0.5, 0.5, 0.2453], ["In", 0.75, 0.75, 0.2453], ["As", 0.1151, 0.375, 0.2044], ["As", 0.385, 0.125, 0.2044], ["As", 0.1151, 0.875, 0.2044], ["As", 0.385, 0.625, 0.2044], ["As", 0.6151, 0.375, 0.2044], ["As", 0.885, 0.125, 0.2044], ["As", 0.6151, 0.875, 0.2044], ["As", 0.885, 0.625, 0.2044], ["Ga", 0.0, 0.25, 0.1636], ["In", 0.25, 0.0, 0.1636], ["Ga", 0.0, 0.75, 0.1636], ["In", 0.25, 0.5, 0.1636], ["Ga", 0.5, 0.25, 0.1636], ["In", 0.75, 0.0, 0.1636], ["Ga", 0.5, 0.75, 0.1636], ["In", 0.75, 0.5, 0.1636], ["As", 0.1151, 0.125, 0.1227], ["As", 0.385, 0.375, 0.1227], ["As", 0.1151, 0.625, 0.1227], ["As", 0.385, 0.875, 0.1227], ["As", 0.6151, 0.125, 0.1227], ["As", 0.885, 0.375, 0.1227], ["As", 0.6151, 0.625, 0.1227], ["As", 0.885, 0.875, 0.1227], ["Ga", 0.9979, 0.0047, 0.0824], ["In", 0.2481, 0.2525, 0.0799], ["Ga", 0.0117, 0.49, 0.0798], ["In", 0.2425, 0.7595, 0.0819], ["Ga", 0.4979, 0.9987, 0.0816], ["In", 0.7517, 0.2516, 0.0818], ["Ga", 0.4989, 0.4992, 0.0832], ["In", 0.7536, 0.7436, 0.0813], ["As", 0.1411, 0.3906, 0.0349], ["As", 0.37, 0.1102, 0.0398], ["As", 0.1139, 0.89, 0.0401], ["As", 0.3777, 0.6249, 0.0469], ["As", 0.6213, 0.3848, 0.0432], ["As", 0.89, 0.1306, 0.042], ["As", 0.6247, 0.8805, 0.0435], ["As", 0.874, 0.5964, 0.0428], ["Ga", 0.0052, 0.2631, 0.0019], ["In", 0.2153, 0.0255, 0.9885], ["Ga", 0.9985, 0.736, 0.0152], ["In", 0.2919, 0.537, 0.9849], ["Ga", 0.5152, 0.2351, 0.0139], ["In", 0.7505, 0.0101, 0.0011], ["Ga", 0.5161, 0.7336, 0.0116], ["In", 0.8453, 0.5059, 0.9739], ["Ge", 0.0925, 0.5942, 0.8191], ["O", 0.9922, 0.4587, 0.4516], ["O", 0.4264, 0.6894, 0.5531], ["O", 0.1053, 0.1814, 0.652], ["Ge", 0.0411, 0.6442, 0.7365], ["B", 0.2222, 0.4755, 0.7157], ["B", 0.7093, 0.457, 0.8164], ["O", 0.1351, 0.6719, 0.5051], ["O", 0.8621, 0.8955, 0.6547], ["B", 0.5163, 0.3802, 0.6647], ["O", 0.2255, 0.0965, 0.7421], ["Ge", 0.5024, 0.3988, 0.4691], ["O", 0.7502, 0.4099, 0.7212], ["O", 0.9101, 0.3379, 0.497], ["B", 0.8885, 0.9305, 0.4595], ["B", 0.1967, 0.0636, 0.7769], ["O", 0.5538, 0.1026, 0.9224], ["O", 0.2537, 0.0326, 0.807], ["N", 0.8423, 0.0189, 0.8875], ["O", 0.0888, 0.2506, 0.7379], ["B", 0.573, 0.9879, 0.9197], ["O", 0.0113, 0.775, 0.6362], ["B", 0.1114, 0.1337, 0.7348], ["O", 0.9565, 0.1225, 0.5912], ["B", 0.1308, 0.7481, 0.5328], ["O", 0.1064, 0.6474, 0.9918], ["O", 0.6611, 0.1071, 0.8392], ["Ge", 0.5934, 0.0255, 0.8059], ["B", 0.5505, 0.1568, 0.9556], ["B", 0.9345, 0.856, 0.6273], ["O", 0.7656, 0.5191, 0.4626], ["O", 0.9827, 0.9953, 0.4538], ["Ge", 0.803, 0.1217, 0.8523], ["B", 0.3328, 0.7318, 0.5496], ["O", 0.3386, 0.4906, 0.6296], ["B", 0.6522, 0.5729, 0.4544], ["O", 0.9964, 0.5877, 0.6576], ["B", 0.0318, 0.1251, 0.6738], ["O", 0.108, 0.6154, 0.4354], ["O", 0.4285, 0.6654, 0.6454], ["O", 0.0347, 0.145, 0.9058], ["B", 0.2173, 0.211, 0.6456], ["O", 0.0571, 0.9933, 0.5525], ["O", 0.7216, 0.3516, 0.9111], ["B", 0.3338, 0.3773, 0.638], ["B", 0.9008, 0.5627, 0.6369], ["B", 0.8062, 0.687, 0.9086], ["N", 0.1095, 0.9341, 0.877], ["B", 0.3584, 0.0374, 0.824], ["O", 0.1429, 0.5335, 0.731], ["O", 0.9071, 0.7846, 0.9775], ["O", 0.0464, 0.0787, 0.7069], ["O", 0.4945, 0.0844, 0.646], ["O", 0.4356, 0.5101, 0.7868], ["B", 0.7094, 0.6674, 0.633], ["O", 0.5956, 0.3358, 0.688], ["N", 0.1773, 0.2672, 0.9281], ["O", 0.6278, 0.9424, 0.6596], ["O", 0.9337, 0.2166, 0.7795], ["B", 0.8045, 0.625, 0.4711], ["O", 0.9316, 0.3526, 0.5604], ["O", 0.8978, 0.6049, 0.7335], ["B", 0.9332, 0.1887, 0.6202], ["B", 0.7887, 0.9894, 0.9219], ["N", 0.5974, 0.2849, 0.4583], ["O", 0.8415, 0.007, 0.9542], ["O", 0.2361, 0.6414, 0.9435], ["N", 0.944, 0.0876, 0.8314], ["O", 0.4899, 0.8148, 0.6839], ["O", 0.4479, 0.8061, 0.9729], ["O", 0.8787, 0.311, 0.4314], ["B", 0.516, 0.7244, 0.6611], ["O", 0.4837, 0.9135, 0.9192], ["B", 0.56, 0.1708, 0.4569], ["O", 0.0332, 0.7949, 0.5463], ["B", 0.0073, 0.8938, 0.5635], ["B", 0.9842, 0.1263, 0.7974], ["N", 0.4708, 0.5184, 0.9698], ["O", 0.9117, 0.3494, 0.9752], ["O", 0.0135, 0.497, 0.5227], ["O", 0.3008, 0.133, 0.6504], ["O", 0.7224, 0.4455, 0.8537], ["O", 0.6091, 0.4229, 0.8012], ["O", 0.7135, 0.6944, 0.8849], ["B", 0.602, 0.717, 0.8887], ["O", 0.4517, 0.0664, 0.8034], ["O", 0.3606, 0.0278, 0.8619], ["O", 0.9633, 0.3963, 0.752], ["O", 0.9057, 0.4918, 0.6074], ["O", 0.6264, 0.5887, 0.4154], ["O", 0.7079, 0.6945, 0.4649], ["B", 0.6387, 0.4154, 0.9266], ["B", 0.4018, 0.1371, 0.631], ["O", 0.7934, 0.5076, 0.7959], ["O", 0.5221, 0.4937, 0.6571], ["O", 0.074, 0.6949, 0.7801], ["B", 0.2579, 0.34, 0.9287], ["O", 0.5579, 0.4586, 0.738], ["Ge", 0.9938, 0.0308, 0.8772], ["O", 0.3085, 0.1125, 0.5394], ["O", 0.8122, 0.2685, 0.8587], ["O", 0.1313, 0.1753, 0.5664], ["N", 0.7143, 0.8323, 0.5386], ["O", 0.2991, 0.7854, 0.4634], ["O", 0.6791, 0.9445, 0.9205], ["Ge", 0.7961, 0.0234, 0.6637], ["O", 0.6083, 0.1055, 0.4281], ["O", 0.2319, 0.7796, 0.5501], ["Ge", 0.3529, 0.4661, 0.8262], ["O", 0.5627, 0.5316, 0.4763], ["B", 0.4008, 0.1066, 0.5622], ["O", 0.8421, 0.9093, 0.4931], ["O", 0.3037, 0.6067, 0.8398], ["B", 0.4928, 0.8105, 0.9386], ["B", 0.3812, 0.8651, 0.4623], ["O", 0.4206, 0.4235, 0.4261], ["B", 0.0488, 0.0966, 0.5694], ["O", 0.4804, 0.123, 0.4798], ["B", 0.4296, 0.5503, 0.6428], ["B", 0.0223, 0.6993, 0.6649], ["Ge", 0.2622, 0.9577, 0.8916], ["N", 0.7019, 0.6985, 0.5959], ["O", 0.7688, 0.0443, 0.7107], ["B", 0.535, 0.4648, 0.7749], ["Ge", 0.0353, 0.5846, 0.4825], ["O", 0.701, 0.1039, 0.6354], ["N", 0.2769, 0.8016, 0.8862], ["N", 0.3302, 0.4234, 0.9345], ["O", 0.4309, 0.3175, 0.6489], ["Ge", 0.5148, 0.0038, 0.5071], ["N", 0.0657, 0.7544, 0.934], ["O", 0.3981, 0.3708, 0.5021], ["B", 0.0971, 0.1834, 0.9343], ["O", 0.4941, 0.0431, 0.5534], ["O", 0.2344, 0.3193, 0.6337], ["O", 0.6115, 0.8809, 0.815], ["O", 0.628, 0.6982, 0.6583], ["Ge", 0.8425, 0.4795, 0.7513], ["B", 0.9187, 0.3838, 0.596], ["O", 0.6668, 0.472, 0.9596], ["O", 0.4128, 0.9137, 0.4293], ["B", 0.6014, 0.049, 0.6443], ["O", 0.9104, 0.299, 0.6231], ["O", 0.082, 0.1485, 0.9722], ["O", 0.8453, 0.8884, 0.4253], ["O", 0.6576, 0.9828, 0.4966], ["O", 0.8387, 0.5891, 0.9248], ["O", 0.9217, 0.1237, 0.656], ["O", 0.8028, 0.6141, 0.6477], ["B", 0.6358, 0.403, 0.7165], ["B", 0.947, 0.7761, 0.9424], ["B", 0.751, 0.3529, 0.8743], ["O", 0.0578, 0.6924, 0.8544], ["B", 0.994, 0.2866, 0.756], ["O", 0.2657, 0.0176, 0.9353], ["Ge", 0.3699, 0.7341, 0.8537], ["O", 0.4287, 0.8907, 0.4964], ["B", 0.9533, 0.3995, 0.5262], ["B", 0.4471, 0.451, 0.9381], ["O", 0.5967, 0.9344, 0.7241], ["B", 0.5852, 0.5444, 0.9774], ["O", 0.9086, 0.6658, 0.4781], ["B", 0.9201, 0.3669, 0.4605], ["O", 0.5534, 0.7219, 0.9239], ["O", 0.6275, 0.6294, 0.9982], ["B", 0.5242, 0.8142, 0.8271], ["O", 0.2318, 0.2945, 0.5274], ["Ge", 0.1194, 0.7806, 0.8872], ["B", 0.2239, 0.1932, 0.5441], ["O", 0.8703, 0.7847, 0.9132], ["O", 0.5316, 0.4226, 0.9126], ["O", 0.0759, 0.0765, 0.7771], ["O", 0.3988, 0.1673, 0.5944], ["B", 0.1377, 0.6819, 0.9563], ["N", 0.5274, 0.7321, 0.8572], ["O", 0.4826, 0.2466, 0.9636], ["O", 0.0621, 0.7342, 0.6986], ["O", 0.6131, 0.122, 0.9873], ["B", 0.7054, 0.7647, 0.5669], ["B", 0.6794, 0.0132, 0.7331], ["O", 0.6734, 0.0636, 0.7667], ["B", 0.2978, 0.3138, 0.496], ["O", 0.3011, 0.4201, 0.7029], ["B", 0.5692, 0.8949, 0.6899], ["B", 0.7366, 0.9057, 0.5094], ["O", 0.9305, 0.8981, 0.5924], ["O", 0.2542, 0.2769, 0.4637], ["O", 0.4126, 0.8248, 0.8149]]}, "definitions": "The barrier for holes is the channel's valence edge less the insulator's, and that for electrons is the insulator's conduction edge less the channel's. By our own rule, the glass's valence edge passes over one filled level for every 20 anions, which in oxides usually puts it 0.2 to 0.7 eV under the highest, and with nitrogen can put it further. Its conduction edge passes over up to as many empty levels that are spread over fewer than ten atoms.", "notes_on_the_results": {"why_null": "Most of this design's stacks have no gap, so charge can cross their interfaces and pin the line-up. The mean barriers are left null, as are those of each stack with no gap."}, "run_times": ["r²SCAN and HSE06 on the channel's crystal in our DFT code (8 atoms): 279 s on 16 vCPUs (AMD EPYC).", "melt, quench and vibrations of the glass with PET-MAD, 6 runs (126 atoms): 2,555 to 2,864 s each on 4 vCPUs (AMD EPYC).", "r²SCAN relaxation of the glass in our DFT code, 6 runs (126 atoms): 350 to 715 s each on 16 vCPUs (AMD EPYC, Intel Xeon).", "levels of the glass in our DFT code, once with HSE06 and twice with dielectric-dependent PBE0, 6 runs (126 atoms): 288 to 702 s each on 16 vCPUs (AMD EPYC, Intel Xeon).", "melt and quench of the insulator on the channel with PET-MAD, 10 runs (276 atoms): 742 to 2,547 s each on 16 vCPUs (AMD EPYC, Intel Xeon).", "r²SCAN relaxation of the stack in our DFT code, 10 runs (276 atoms): 318 to 1,086 s each on 16 vCPUs (AMD EPYC, Intel Xeon)."]}